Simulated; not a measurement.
{"material": "amorphous B₆₇Si₃₃ oxide", "nominal_atomic_percent": {"B": 25.14, "O": 62.48, "Si": 12.38}, "how_its_cells_were_made": "The learned potential PET-MAD-S 1.6 cooled 6 melts of about 100 atoms (starting temperature 3700 to 4500 K) at 100 to 120 K/ps, with its pressure corrected to DFT's, to 45% of their starting temperature, and then to 300 K in a few ps. VASP, in r²SCAN+rVV10 without spin, then relaxed each glass's atoms and volume at 0 K. Springs kept the hot anions from pairing. So fast a quench leaves more disorder than a real glass has, and the composition may really crystallise or unmix.", "cell": "Number 1 of 6. One cell's values scatter about the glass's.", "atoms_in_the_cell": {"B": 24, "O": 60, "Si": 12}, "structure": {"method": "A learned potential's quench, last relaxed in r²SCAN+rVV10 by our DFT code.", "cubic_cell_side_angstrom": 11.04, "positions_angstrom": {"B": [[5.77, 3.15, 0.44], [8.32, 6.92, 9.06], [3.9, 5.8, 10.03], [8.99, 10.81, 4.38], [1.97, 6.39, 0.39], [8.95, 1.12, 2.33], [10.21, 10.8, 6.58], [6.48, 0.36, 9.14], [0.77, 4.75, 1.79], [9.59, 8.64, 10.32], [0.61, 7.8, 3.35], [9.49, 6.82, 3.68], [1.17, 2.8, 5.87], [4.38, 1.87, 2.0], [8.81, 5.27, 5.42], [1.37, 9.65, 6.79], [10.84, 6.07, 6.49], [4.2, 6.95, 7.9], [10.11, 3.13, 1.3], [0.86, 7.39, 7.06], [10.49, 1.95, 10.16], [3.32, 3.6, 6.91], [6.19, 5.5, 0.26], [4.16, 5.71, 5.65]], "O": [[5.2, 5.74, 10.38], [1.7, 8.4, 7.32], [1.74, 10.32, 0.75], [4.4, 6.07, 4.35], [3.72, 2.5, 3.04], [9.42, 7.44, 9.7], [10.07, 5.1, 6.0], [2.07, 7.74, 0.2], [4.68, 8.12, 8.38], [8.68, 5.86, 4.22], [1.87, 4.19, 2.35], [4.74, 7.59, 2.2], [1.11, 6.02, 6.97], [5.51, 8.63, 10.81], [6.45, 7.82, 4.22], [4.05, 3.12, 7.94], [10.95, 2.44, 6.23], [6.91, 9.0, 1.94], [1.46, 1.54, 2.2], [9.9, 10.39, 5.33], [2.17, 10.16, 5.81], [3.85, 0.75, 1.43], [10.85, 6.73, 3.68], [7.2, 0.69, 10.27], [6.46, 4.0, 8.3], [8.86, 3.15, 7.81], [2.51, 10.44, 3.26], [5.55, 2.42, 1.56], [10.82, 8.99, 10.75], [9.43, 0.68, 7.25], [2.05, 3.11, 6.84], [8.93, 7.96, 3.2], [6.78, 6.57, 0.87], [10.69, 2.91, 0.07], [10.57, 4.2, 2.01], [4.06, 8.75, 4.5], [9.28, 0.87, 3.63], [7.73, 4.85, 6.14], [8.55, 9.51, 10.48], [4.32, 6.71, 6.57], [1.55, 8.15, 4.28], [0.48, 8.49, 2.19], [1.51, 2.78, 4.55], [7.14, 7.58, 8.92], [10.98, 2.18, 8.9], [6.6, 4.24, 0.55], [10.55, 7.43, 6.65], [0.26, 10.29, 7.23], [0.88, 5.9, 1.06], [8.48, 5.66, 8.56], [5.96, 1.36, 8.38], [9.82, 0.79, 10.4], [2.92, 5.55, 10.96], [3.57, 6.06, 8.73], [9.11, 2.37, 1.81], [5.11, 2.88, 10.32], [3.8, 4.44, 5.94], [8.51, 0.11, 1.53], [6.28, 10.12, 8.76], [7.84, 10.1, 4.18]], "Si": [[5.95, 7.96, 1.16], [5.94, 8.62, 9.24], [2.37, 0.22, 1.89], [4.9, 7.53, 3.83], [10.08, 2.14, 7.56], [7.53, 8.73, 3.41], [8.52, 0.03, 10.95], [5.42, 2.85, 8.73], [2.6, 9.38, 4.45], [7.89, 4.42, 7.71], [2.12, 2.77, 3.08], [1.01, 8.87, 0.72]]}}, "density": {"method": "The volume that VASP's r²SCAN+rVV10 gave after the learned potential's quench.", "known_error": "It was 4% from the measured density (root mean square) in 45 oxide glasses and dense films.", "g_per_cm3": 1.92}, "thermal_conductivity": {"method": "Calculated by the harmonic theory of Allen and Feldman, in r²SCAN+rVV10 without spin, by our plane-wave PAW DFT code. That relaxed the cell's atoms again at its volume, to 0.003 eV/Å, and found its force constants by perturbation theory, at 500 eV and Γ. They were interpolated to 4×4×4 wavevectors, with the long-ranged forces of the Born charges. A mode's diffusivity sums its couplings to the others by the heat flux, and we gave that sum's delta function a Gaussian's standard deviation of 2 meV, which is four spacings of the lower half of the modes. The modes have Bose–Einstein statistics, and the structure is frozen at every temperature. Anharmonicity, the long free paths of sound waves, any electrons' heat and a film's interfaces are left out.", "known_error": "It usually reads low, and it failed its check on films. For about 55 bulk oxide glasses at room temperature, it gave a median 0.8 of the measured value, and 0.65 to 1.1 for eight in ten. About a quarter of those were measured as diffusivities, which we multiplied by our own heat capacities. For 19 oxide and nitride films the median was 0.8 too, but that range was 0.5 to 1.6, and it predicted the changes between one laboratory's films no better than assuming none. In–Zn and In–Ga–Zn oxides read 0.45 to 0.75, and no oxide of Hf or Zr could be checked. Other temperatures are nearly unchecked, and the cold values can be much lower still, as Si₃N₄'s was at 100 K.", "at_300_k_w_per_m_k": 0.575, "along_x_y_and_z_at_300_k_w_per_m_k": [0.509, 0.671, 0.546], "by_temperature_w_per_m_k": {"100 K": 0.286, "150 K": 0.383, "200 K": 0.46, "250 K": 0.523, "300 K": 0.575, "400 K": 0.657, "500 K": 0.716, "600 K": 0.759}}, "dielectric_response": {"method": "Perturbation theory in r²SCAN+rVV10 by our DFT code, on a shifted 2×2×2 mesh, with the ions' part from the harmonic modes at Γ. One soft mode can dominate that part in a cell.", "known_error": "These weren't themselves checked against measurements. In 356 oxide cells both constants were a median 2% above those of a method in VASP, whose static constant erred by about 25% against measured oxides. That one was 1.6 to 1.8 times too high for five of nine films with much La or Zr, and only 0.4 to 0.6 of the four highest measured constants, those of Nb₂O₅, SrTa₂O₆, LaLuO₃ and a bismuth borate.", "electronic_dielectric_constant": 2.09, "static_dielectric_constant": 3.36, "mean_born_charges_e": {"B": 2.19, "O": -1.52, "Si": 3.24}}, "run_times": ["r²SCAN+rVV10 relaxation, perturbation theory with a field and Allen–Feldman sums in our DFT code (96 atoms): 405 s on 16 vCPUs (Intel Xeon)."]}